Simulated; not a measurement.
{"formula": "NiZrSe2", "space_group": "P2/m", "property": "electric field gradients and quadrupole couplings", "method": {"name": "r²SCAN", "program": "our DFT code", "known_error": "In our tests on 74 crystals, 83 quadrupole couplings of various elements lay typically 10% from the measured ones, and within 25% four times in five, though small ones can be far off."}, "notes": ["The gradients are for atoms at rest. Vzz is the tensor's principal value of largest size. A coupling is the size of eQVzz/h, for the isotope's tabulated quadrupole moment Q (Stone, IAEA, INDC(NDS)-0833, 2021). A site's number counts its element's sites in the structure's order.", "The gradient at Ni is less sure than the known error says. In our repeats of gradients over 0.3 × 10²¹ V/m² that passed our other checks, our DFT code's and VASP's sizes differed by over a quarter at 17 of 48 sites of Ni and 12 of 44 of Ir, against 4% of all others."], "caution": "Some of these results are doubtful; see the notes after them.", "values": {"sites": {"Ni": {"Vzz_1e21_V_per_m2": 1.83, "asymmetry": 0.39, "Vzz_axis": "towards a neighbouring Se", "isotope": "61Ni", "quadrupole_coupling_size_MHz": 7.17, "highest_NQR_line_MHz": 3.68}, "Zr1": {"Vzz_1e21_V_per_m2": 2.5, "asymmetry": 1.0, "isotope": "91Zr", "quadrupole_coupling_size_MHz": 10.7, "highest_NQR_line_MHz": 2.82}, "Zr2": {"Vzz_1e21_V_per_m2": -3.4, "asymmetry": 0.74, "isotope": "91Zr", "quadrupole_coupling_size_MHz": 14.5, "highest_NQR_line_MHz": 3.99}, "Se1": {"Vzz_1e21_V_per_m2": -4.33, "asymmetry": 0.51}, "Se2": {"Vzz_1e21_V_per_m2": 5.71, "asymmetry": 0.79}}}, "structure": {"cell": {"a": 6.097, "b": 3.864, "c": 6.59, "beta": 91.28}, "sites": [["Ni", "2m", 0.3299, 0, 0.3442], ["Zr", "1a", 0, 0, 0], ["Zr", "1f", 0, 0.5, 0.5], ["Se", "2m", 0.2668, 0, 0.6855], ["Se", "2n", 0.2641, 0.5, 0.1629]], "relaxed_in": "r²SCAN", "starting_structure": "a calculated one from the Alexandria database"}, "ground_state": {"method": "r²SCAN", "program": "our DFT code", "energy_above_hull_meV_per_atom": 97, "magnetic_order": "none"}, "notes_on_the_results": {"notes": ["By Löwdin's projections, Ni's d orbitals hold 8.97 electrons, and dxy + dx²−y² − (dxz + dyz)/2 − dz² is +0.01, with z along the axis of Vzz. These counts move charge from anions to cations, so they compare only between sites with like neighbours, and to about 0.03 electron. A positive imbalance makes Vzz more positive, but uneven p orbitals, which aren't counted, often outweigh it.", "At Zr1, Zr2, Se1 and Se2, a coarser mesh of k-points may change the gradient by up to a quarter, or by 0.04 × 10²¹ V/m² where it is small.", "Where the asymmetry is near 1, Vzz's sign and axis say little."]}, "run_times": {"this_property": ["Our DFT code, r²SCAN single point with electric field gradients, 2 runs (8 atoms): 18 s (1,176 k-points) and 42 s (2,520 k-points) on 16 vCPUs (AMD EPYC).", "Our DFT code, r²SCAN single point (8 atoms, 560 k-points): 18 s on 16 vCPUs (AMD EPYC).", "Together these used 21 vCPU-minutes."]}}